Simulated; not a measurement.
{"formula": "CsNa3(NO3)4", "space_group": "R32", "property": "refractive index and optical absorption", "method": {"name": "r²SCAN by independent particles, moved to HSE06's gap, without excitons, local fields, phonons or spin–orbit coupling", "program": "dft", "known_error": "In our tests on 54 crystals with direct gaps over 1.2 eV, it missed the refractive index measured below the gap by 3% on average, while Abbe numbers were about a quarter too high, and absorption near the edge was often only half the measured."}, "notes": ["Local fields, which are strong in a molecule or a molecular ion, would lower the index most along its bonds, and can halve the birefringence.", "The nitrate ion also absorbs light near 4.1 eV, by an excitation within the ion, which a band gap leaves out (in water at 303 nm: Holliman et al., 2017, Sci. Rep. 7, 11105).", "Coordinates of k are in the reciprocal axes of the conventional cell.", "The remaining notes are on the crystal's structure and ground state.", "The gap in r²SCAN is typically 20 to 30% too narrow, by our tests."], "structure": {"cell": {"a": 10.403, "c": 9.323}, "sites": [["Cs", "3a", 0, 0, 0], ["Na", "9d", 0.5365, 0, 0], ["N", "3b", 0, 0, 0.5], ["N", "9e", 0.4685, 0, 0.5], ["O", "9e", 0.5901, 0, 0.5], ["O", "9e", 0.8795, 0, 0.5], ["O", "18f", 0.0208, 0.2221, 0.7888]], "relaxed_in": "r²SCAN", "starting_structure": "a calculated one from the Alexandria database"}, "values": {"refractive_index_at_long_wavelengths": 1.54, "electronic_permittivity": 2.38, "refractive_index_at_589_nm": 1.56, "refractive_index_at_589_nm_by_polarisation": {"across c": 1.64, "along c": 1.4}, "birefringence_at_long_wavelengths": 0.223, "birefringence_at_589_nm": 0.239, "abbe_number": 41, "onset_of_direct_absorption_at_1_per_μm_eV": 5.59, "onset_above_band_gap_eV": 0.78, "onset_of_direct_absorption_at_10_per_μm_eV": 6.42, "direct_absorption_at_589_nm_per_μm": 0, "efficiency_of_an_ideal_solar_cell_0.5_μm_thick_by_direct_absorption_percent": 0.0}, "ground_state": {"method": "r²SCAN", "program": "dft", "energy_above_hull_meV_per_atom": 35, "magnetic_order": "none"}, "notes_on_the_results": {"notes": ["Every transition is moved up by 1.50 eV, which makes the least direct gap 4.81 eV, as in HSE06. That is also its band gap.", "The transition across r²SCAN's least direct gap, at the zone-boundary point k = (0, 1, 0.5), is forbidden or nearly so: its Kane energy 2|p|²/m is under 0.01 eV. The first transition at that point whose mean Kane energy is 1 eV or more lies 1.52 eV higher.", "Direct absorption that is under 1 per μm, but can still matter in a thick piece, begins at the least direct gap of 4.81 eV.", "Up to 12 eV, the mean ε₂, smoothed by 0.1 eV, has peaks of 8.5 at 7.2 eV and 1.0 at 11.6 eV.", "The onsets share the error of HSE06's gap. In our tests on crystals other than halides to which it gave 4 to 6 eV, HSE06 missed 14 measured band gaps by 0.4 eV on average, nearly always too narrow, and 28 edges of absorption by as much, either way."]}, "run_times": {"this_property": ["HSE06 single point with band energies (20 atoms, 3×3×3 k-mesh, bands at 4 k-points): 16 s on 16 vCPUs (AMD EPYC).", "r²SCAN single point with independent-particle optics (20 atoms, 4×4×4 k-mesh, 126 bands, k·p interpolation between the k-points): 48 s on 4 vCPUs (Intel Xeon).", "r²SCAN single point with independent-particle optics (20 atoms, 4×4×4 k-mesh, 1 k-point for the optics, 33 empty bands): 22 s on 4 vCPUs (Intel Xeon).", "Together these used 8.9 vCPU-minutes."]}}